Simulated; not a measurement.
{"formula": "ZnS", "space_group": "P3m1", "property": "Seebeck coefficient against doping and temperature", "of": {"carriers": "electrons"}, "method": {"name": "Boltzmann equation at a constant relaxation time, on HSE06's bands with spin–orbit coupling, as our own script fitted them to its levels and r²SCAN's", "program": "The DFT code and BoltzTraP2 26.3.1", "known_error": "In our only tests with gaps over 1 eV in r²SCAN, on three oxides and TiCoSb, whose gaps reach 2.2 eV, it fell short of all 14 measured coefficients, typically by a third. Our checks add no k-points between the lines that a note describes, so a value can occasionally be off by several times what they show, above all where many bands cross near an edge, as in a supercell."}, "notes": ["Each mass is that of one parabolic band with as many electrons and the same conductivity or Seebeck coefficient.", "The values without an axis are for grains of all orientations side by side.", "While one sign of carrier conducts, the coefficient depends on how the relaxation time changes with energy, and not on its length. The second set of values has scattering in proportion to the density of states, which in doped crystals missed measurements by more, nearly always falling short, and sometimes had the wrong sign.", "The highest power factor is sought among the dopings of 10¹⁷ to 10²¹ per cm³ that give the coefficient the carriers' own sign, and leave the Fermi level within 0.5 eV of the gap.", "Doping only moves the Fermi level in the static crystal's bands, which is crude at 10²¹ per cm³. Phonon drag and polarons are left out, and whether the crystal can be so doped or so heated isn't calculated.", "The remaining notes are on the crystal's structure and ground state.", "The gap in r²SCAN is typically 20 to 30% too narrow, by our tests."], "caution": "Some of these results are doubtful; see the notes after them.", "values": {"net_doping_per_cm3": [1e+18, 1e+19, 1e+20, 1e+21], "seebeck_coefficient_microvolt_per_K": {"300 K": [-289, -116, -32, null], "600 K": [-376, -188, -62, null], "900 K": [-431, -239, -90, null]}, "seebeck_coefficient_with_scattering_by_density_of_states_microvolt_per_K": {"300 K": [-244, -81, -15, null], "600 K": [-327, -143, -31, null], "900 K": [-377, -187, -47, null]}, "seebeck_coefficient_by_axis_microvolt_per_K": {"a": {"300 K": [-290, -118, -30, null], "600 K": [-380, -192, -60, null], "900 K": [-434, -242, -88, null]}, "c": {"300 K": [-287, -111, -37, null], "600 K": [-367, -178, -68, null], "900 K": [-423, -232, -94, null]}}, "conductivity_over_relaxation_time_1e18_per_ohm_m_s": {"300 K": [0.13, 1.3, 10, null], "600 K": [0.12, 1.2, 10, null], "900 K": [0.12, 1.1, 9.8, null]}, "conductivity_over_relaxation_time_by_axis_1e18_per_ohm_m_s": {"a": {"300 K": [0.13, 1.3, 11, null], "600 K": [0.13, 1.2, 11, null], "900 K": [0.12, 1.2, 10, null]}, "c": {"300 K": [0.14, 1.3, 9.0, null], "600 K": [0.12, 1.1, 8.9, null], "900 K": [0.11, 1.0, 8.7, null]}}, "fermi_level_above_the_conduction_band_bottom_eV": {"300 K": [-0.02, 0.07, 0.35, null], "600 K": [-0.1, 0.04, 0.34, null], "900 K": [-0.2, 0.0, 0.32, null]}, "conductivity_mass_in_electron_masses": {"300 K": [0.21, 0.22, 0.28, null], "600 K": [0.23, 0.23, 0.28, null], "900 K": [0.24, 0.25, 0.29, null]}, "seebeck_mass_in_electron_masses": {"300 K": [0.2, 0.2, 0.23, null], "600 K": [0.2, 0.2, 0.23, null], "900 K": [0.2, 0.21, 0.23, null]}, "highest_power_factor_over_relaxation_time_1e10_W_per_m_K2_s": {"300 K": 1.8, "600 K": 4.5, "900 K": 8.3}, "doping_at_that_power_factor_per_cm3": {"300 K": 7e+18, "600 K": 2e+19, "900 K": 5e+19}, "seebeck_coefficient_at_that_power_factor_microvolt_per_K": {"300 K": -141, "600 K": -141, "900 K": -124}, "gap_of_these_bands_eV": 3.36}, "structure": {"cell": {"a": 3.81, "c": 31.133}, "sites": [["Zn", "1a", 0, 0, 0], ["Zn", "1a", 0, 0, 0.2002], ["Zn", "1a", 0, 0, 0.4004], ["Zn", "1a", 0, 0, 0.7002], ["Zn", "1b", "1/3", "2/3", 0.1001], ["Zn", "1b", "1/3", "2/3", 0.5003], ["Zn", "1b", "1/3", "2/3", 0.8001], ["Zn", "1c", "2/3", "1/3", 0.3003], ["Zn", "1c", "2/3", "1/3", 0.6002], ["Zn", "1c", "2/3", "1/3", 0.9001], ["S", "1a", 0, 0, 0.0749], ["S", "1a", 0, 0, 0.2751], ["S", "1a", 0, 0, 0.4753], ["S", "1a", 0, 0, 0.7751], ["S", "1b", "1/3", "2/3", 0.1752], ["S", "1b", "1/3", "2/3", 0.5752], ["S", "1b", "1/3", "2/3", 0.8751], ["S", "1c", "2/3", "1/3", 0.3753], ["S", "1c", "2/3", "1/3", 0.6752], ["S", "1c", "2/3", "1/3", 0.975]], "relaxed_in": "r²SCAN", "starting_structure": "a calculated one from the Materials Project"}, "ground_state": {"method": "r²SCAN", "program": "dft", "energy_above_hull_meV_per_atom": 0, "magnetic_order": "none"}, "notes_on_the_results": {"notes": ["The bands are r²SCAN's, corrected by a fit to HSE06's own levels at 35 k-points. Near the edges the fit misses a point that is left out of it by about 3 meV, on average.", "The bands have a gap of 3.36 eV, against a gap of 2.70 eV in r²SCAN with spin–orbit coupling.", "The sums count the calculated bands' states within 1.2 eV of the band edges, with BoltzTraP2's limit on the Fermi function's argument (fd._FD_XMAX) set to 60. For the second set, our script finds the mean squared velocity at each energy in bins of 0.005 meV, on up to eight randomly shifted k-meshes.", "BoltzTraP2 interpolated the bands from 342 k-points that symmetry leaves distinct, and misses further points near the edges by about 2 meV. The crystal's lattice planes lie up to 31.1 Å apart, so each k-point near a band edge was put on a line of 16 across the zone, at right angles to those planes. As a check, the sums were repeated with lines of half as many, and with a Fourier series that is smoother from one line to the next, each time with other random shifts. That changes the given tables of Seebeck coefficients and conductivities by 4% or less, with a coefficient's size taken as at least 86 μV/K and at most 500.", "A null Seebeck coefficient at one doping is where the Fermi level would lie over 0.5 eV beyond the gap, which wasn't calculated."]}, "run_times": {"this_property": ["r²SCAN+SOC single point with band energies, 6 runs (20 atoms, 36 k-points): from 15 s (bands at 5 k-points) to 48 s (bands at 44 k-points) on 16 vCPUs (AMD EPYC), summing to 2.5 min.", "Gaussian-process model of a hybrid's correction to the bands, 3 runs: 1 to 2 s each on 4 vCPUs (Intel Xeon), summing to 5 s.", "HSE06+SOC single point with band energies, 5 runs (20 atoms, 25 k-points, bands at 6 k-points, light settings): 3.6 to 4.2 min each on 32 vCPUs (AMD EPYC), summing to 19 min.", "r²SCAN+SOC single point with band energies, 4 runs (20 atoms, 36 k-points, bands at 72 k-points): 60 s to 3.1 min each on 16 vCPUs (Intel Xeon), summing to 8.0 min.", "BoltzTraP2, band interpolation and Boltzmann transport, 3 runs (20 atoms, 58 bands): from 82 s (178 irreducible k-points) to 4.0 min (342 irreducible k-points) on 4 vCPUs (AMD EPYC), summing to 8.9 min.", "Together these used 14 vCPU-hours."]}}